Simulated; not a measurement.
{"formula": "CoP", "space_group": "Pnma", "property": "the thermal expansion, the Grüneisen parameter, and the volume and bulk modulus when warm", "method": {"name": "quasi-harmonic phonons, starting from the crystal as relaxed in r²SCAN", "program": "The DFT code; the learned potential PET-OMAD; the learned potential PET-MAD; the learned potential PET-OMat", "settings": {"functional": "PBEsol", "axes": false}, "run_in": "PBEsol", "by_quantity": ["bulk modulus: PBEsol, Reuss's bound at 300 K, on the crystal relaxed again in that", "Grüneisen parameter: PBEsol, quasi-harmonic to first order, at 300 K, on the crystal relaxed again in that", "heat capacity: PBEsol, quasi-harmonic to first order, at constant pressure, with the electrons' part, if any, at 300 K, on the crystal relaxed again in that", "linear thermal expansion: PBEsol, quasi-harmonic to first order, at 300 K, on the crystal relaxed again in that; a mean over directions", "mean linear thermal expansion: PBEsol, quasi-harmonic to first order, on the crystal relaxed again in that; a mean over directions"], "in_general": "Phonons at a few wavevectors are calculated with the crystal pulled and pushed, after relaxing it in the chosen functional. Grüneisen's relation gives the expansion, at the volume of 0 K. Further anharmonicity and magnetic disorder are left out. For 50 simple crystals at 300 K, PBEsol and r²SCAN were typically 5–10% off measurement, and one time in ten a quarter off (Adachi, 2009; Corruccini and Gniewek, 1961; others). The DFT code gives the forces and stresses. Our own scripts take the compliance and the phonons by finite differences, and sum over the modes. Learned potentials, on structures that they relaxed, usually guide the choice of wavevectors and swelling.", "caveats": ["Learned potentials only chose its wavevectors and screened its stability.", "This first-order formula was chosen here over the full quasi-harmonic one because it matched measured expansions better, and this crystal may have been among those compared."]}, "structure": {"cell": {"a": 5.004, "b": 3.259, "c": 5.546}, "sites": [["Co", "4c", -0.0015, 0.25, 0.2014], ["P", "4c", 0.1923, 0.25, 0.581]], "relaxed_in": "r²SCAN", "starting_structure": "a measured one from the Crystallography Open Database"}, "values": {"mean_linear_thermal_expansion_at_300_K_by_PBEsol_in_10⁻⁶/K": 9.2, "mean_linear_thermal_expansion_from_300_to_1000_K_by_PBEsol_in_10⁻⁶/K": 10.4, "mean_Grüneisen_parameter_at_300_K_by_PBEsol": 1.81, "thermal_pressure_coefficient_at_300_K_by_PBEsol_in_MPa/K": 5.87, "Reuss_bulk_modulus_at_300_K_by_PBEsol_in_GPa": "208.6 (and 218.2 at 0 K without vibrations)", "heat_capacity_at_constant_pressure_at_300_K_by_PBEsol_in_J/(K·mol_of_atoms)": 22.0, "volume_at_300_K_with_vibrations_by_PBEsol_in_Å³_per_atom": "11.18 (and 11.06 without them)", "mean_linear_thermal_expansion_at_300_K_in_the_full_quasi-harmonic_approximation_by_PBEsol_in_10⁻⁶/K": 9.6, "share_of_the_positive_part_of_the_expansion_at_300_K_that_modes_with_a_negative_Grüneisen_parameter_cancel_by_PBEsol_in_%": 0}, "notes_on_the_results": {"notes": ["Thermal expansion, quasi-harmonic to first order, in the DFT code with PBEsol, after relaxing the crystal again in that method, to 11.06 Å³ per atom. There it has lost its moments, so these are the phonons of another electronic state. The phonons are frozen waves at 4 special wavevectors, in supercells of up to 16 atoms, with the crystal pulled and pushed by up to 0.8%. The wavevectors were chosen by the learned potentials PET-OMAD and PET-MAD, which give 9.9 and 10.3 × 10⁻⁶/K for the mean coefficient, on structures that the potentials relaxed and DFT didn't. In our tests such a set typically missed a denser one's mean coefficient by 1%, and one time in ten by 4%.", "At 300 K the mean linear coefficient is 9.2 × 10⁻⁶/K. The mean coefficient is 3.8 at 100 K, 7.7 at 200 K, 9.9 at 400 K, 10.2 at 500 K, 10.6 at 700 K, 11.0 at 1000 K and 11.3 at 1300 K, and averages 10.4 from 300 to 1000 K. The modes and the stiffness are kept as at 0 K, so a real crystal's coefficient usually rises further when hot.", "At 300 K the coefficient is the mean Grüneisen parameter, 1.81, times the heat capacity, 3.24 J/(K cm³), over three times the bulk modulus, 212.8 GPa by Reuss's bound, all at the volume that zero-point motion gives at 0 K. The first two multiply to the thermal pressure coefficient, by which the pressure rises at fixed volume: 5.87 MPa/K. The full quasi-harmonic approximation, which lets the crystal soften as it swells and here, as a simplification, takes each frequency as a straight line in the strain, gives 9.6 × 10⁻⁶/K, which is no surer.", "The lowest third of the modes, at 168 cm⁻¹ on average and with 79% of their kinetic energy on Co, have a Grüneisen parameter of 1.71, and add 3.1 × 10⁻⁶/K to the mean coefficient. For the middle third (274 cm⁻¹, 54% on Co) those are 2.03 and 3.4, and for the highest (388 cm⁻¹, 83% on P) 1.66 and 2.4. In our test, a finer set of wavevectors typically moved such a parameter by under 0.1, but by up to 0.4, and a frequency by up to 6%. The electrons add 0.2 × 10⁻⁶/K to the mean coefficient. No mode at these wavevectors has a negative Grüneisen parameter.", "Zero-point motion changes the static crystal's volume by +0.62%, and warming to 300 K by a further +0.48%, which makes 11.18 Å³ per atom. That takes the bulk modulus from the static crystal's 218.2 GPa to 208.6. The heat capacity at 300 K is 21.7 J/(K·mol of atoms) at constant volume, and 22.0 at constant pressure. Of each, 0.4 is the electrons'.", "The calculated modes' frequencies follow, in cm⁻¹ at the volume of 0 K, with each one's Grüneisen parameter under an even pressure in brackets. At q = (0, 0, 1/2), which stands for 25.0% of the zone: 2 × 106 (1.21), 2 × 128 (1.87), 2 × 164 (3.04), 2 × 199 (1.82), 2 × 222 (2.17), 2 × 270 (2.13), 2 × 318 (1.63), 2 × 322 (2.06), 2 × 330 (1.62), 2 × 336 (2.05), 2 × 413 (1.50), 2 × 439 (1.48). At q = (1/2, 0, 1/2), which stands for 25.0% of the zone: 2 × 130 (2.04), 2 × 164 (2.44), 2 × 171 (1.53), 2 × 174 (1.34), 2 × 242 (2.29), 2 × 243 (1.87), 2 × 304 (2.17), 2 × 314 (2.35), 2 × 327 (1.87), 2 × 336 (1.92), 2 × 415 (1.31), 2 × 436 (1.47). At q = (0, 1/2, 1/2), which stands for 25.0% of the zone: 2 × 153 (0.48), 2 × 161 (1.34), 2 × 178 (2.36), 2 × 218 (2.09), 2 × 252 (1.96), 2 × 273 (2.20), 2 × 282 (2.34), 2 × 303 (1.11), 2 × 362 (1.99), 2 × 387 (1.78), 2 × 411 (1.62), 2 × 427 (1.41). At q = (1/2, 1/2, 1/2), which stands for 25.0% of the zone: 4 × 156 (1.35), 4 × 213 (1.59), 4 × 236 (1.68), 4 × 282 (2.38), 4 × 383 (1.74), 4 × 414 (1.49). Here q is in the reciprocal axes of the conventional cell.", "In DFT the crystal is stable at the wavevectors that were calculated, near the volume that zero-point motion gives it, and hasn't been tested elsewhere. The electrons are smeared by 0.25 eV, which can hide an instability that comes from states near the Fermi level. The crystal is stable throughout the zone in the learned potentials PET-OMAD, PET-MAD and PET-OMat, on structures that the potentials relaxed and DFT didn't. Left out are defects, melting and other changes of phase, and any anharmonicity beyond the modes' shift with strain."], "on_the_method": {"caveats": ["The wavevectors were chosen by the learned potentials PET-OMAD and PET-MAD, which give 9.9 and 10.3 × 10⁻⁶/K for the mean coefficient, on structures that the potentials relaxed and DFT didn't. In our tests such a set typically missed a denser one's mean coefficient by 1%, and one time in ten by 4%.", "For the middle third (274 cm⁻¹, 54% on Co) those are 2.03 and 3.4, and for the highest (388 cm⁻¹, 83% on P) 1.66 and 2.4. In our test, a finer set of wavevectors typically moved such a parameter by under 0.1, but by up to 0.4, and a frequency by up to 6%."]}}, "run_times": {"this_calculation": ["PBEsol single point, 50 runs: from 5 s (8 atoms, 90 k-points, spin-polarised) to 54 s (16 atoms, 180 k-points) on 4 vCPUs, summing to 23 min.", "PBEsol relaxation (8 atoms, 400 k-points, 6 steps): 14 s on 4 vCPUs (Intel Xeon).", "The learned potential PET-OMAD, relaxation, and quasi-harmonic phonons in supercells (8-atom unit cell): 77 s on 4 vCPUs (AMD EPYC).", "The learned potential PET-MAD, relaxation, and quasi-harmonic phonons in supercells (8-atom unit cell): 1.9 min on 4 vCPUs (AMD EPYC).", "The learned potential PET-OMat, relaxation, and quasi-harmonic phonons in supercells (8-atom unit cell): 74 s on 4 vCPUs (AMD EPYC).", "Together these used 1.8 vCPU-hours."]}}